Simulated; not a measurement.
{"formula": "ScSbSe3", "space_group": "P2_1/m", "property": "point defect", "of": {"defect": "Te on Sb's site"}, "method": {"name": "r²SCAN+rVV10 supercell at one k-point, searched from several starting structures in PBEsol, corrected for its size, and set against HSE06's band edges", "program": "VASP 6.6.1, with our DFT code for the band edges and the permittivity, and pydefect 0.10.1 for the correction", "known_error": "Twenty donors' levels were 0.15 eV from measured ones on average, but the seven deeper than 0.1 eV were 0.4 off and the worst 1.4, and localised holes were up to 0.8 eV too deep; formation energies were 0.5 eV off for Schottky and Frenkel pairs, nearly all in halides, and a like calculation of neutral oxygen vacancies was 0.8 eV off."}, "notes": ["Charges from +1 to −1 were calculated, in a supercell of 50 atoms whose images lie 10.5 Å apart. There, at one mean-value k-point, away from Γ, VASP relaxed twelve defect structures with PBEsol, and then, with r²SCAN+rVV10, the best at each charge that the defect held. A relaxation stops, often at its first step in the second functional, once it is predicted to gain under 4 meV more in the first or 8 meV in the second, and that gain is counted. One that runs out of steps may have up to 50 meV left. The size correction (after Kumagai and Oba) uses a static permittivity of 8 to 26 by axis.", "The remaining notes are on the crystal's structure and ground state.", "Without spin–orbit coupling, a narrow gap in r²SCAN+rVV10 of a compound of Sb, Te, Hg or Tl can be too wide as well as too narrow."], "caution": "Some of these results are doubtful; see the notes after them.", "values": {"host_band_gap_eV": 1.13, "stable_charges": [1, 0, -1], "transition_levels": [{"charges": "+1/0", "above_valence_band_eV": 0.23, "below_conduction_band_eV": 0.9}, {"charges": "0/-1", "above_valence_band_eV": 0.29, "below_conduction_band_eV": 0.84}], "formation_energy_with_fermi_level_at_valence_band_top_eV": {"+1": 0.43, "0": 0.66, "-1": 0.96}, "formation_energy_with_fermi_level_in_mid_gap_eV": 0.39, "growth_for_these_energies": {"favours_the_defect": "most", "chemical_potentials_from_elements_at_0_K_eV": {"Te": -0.02, "Sb": -0.71}, "in_equilibrium_with": ["the phases into which the crystal would decompose, in its place", "solid Sb₂Se₃ from the Materials Project", "solid SbSe₂ (structure by analogy)", "solid Te₂Se from our own calculations"]}, "unpaired_electrons": {"+1": 0, "0": 1, "-1": 0}}, "structure": {"cell": {"a": 7.007, "b": 3.888, "c": 9.657, "beta": 89.94}, "sites": [["Sc", "2e", 0.0688, 0.25, 0.326], ["Sb", "2e", 0.4195, 0.25, 0.7017], ["Se", "2e", 0.0876, 0.25, 0.8323], ["Se", "2e", 0.397, 0.25, 0.1587], ["Se", "2e", 0.7772, 0.25, 0.5095]], "relaxed_in": "r²SCAN+rVV10", "starting_structure": "a calculated one from the Alexandria database"}, "ground_state": {"method": "r²SCAN+rVV10", "program": "our DFT code", "energy_above_hull_meV_per_atom": 27, "magnetic_order": "none"}, "notes_on_the_results": {"notes": ["Aligned by the mean electrostatic potential, HSE06's valence-band top lies 0.10 eV below r²SCAN+rVV10's, and its conduction-band bottom 0.26 eV above r²SCAN+rVV10's, whose gap is 0.78 eV with the supercell's settings. These values leave out spin–orbit coupling, which narrows the ground state's gap by 0.04 eV. Unless it is said below, a deep level stays put while those edges move, so its depth changes by that edge's shift.", "At the level (0/−1) the hole is localised on a single Te (one with 3 Se neighbours), though it is at the point of spreading. Its energy is taken from the orbital that it empties, in the distorted cell with that orbital filled, since r²SCAN would spread it out, and moves with the valence-band top from r²SCAN to HSE06. In our tests holes that spread this far over their neighbours came out 0.2 to 0.3 eV too deep in a cell of the usual size. So this acceptor may really be shallow.", "At a charge of +1, it has 6 Se at 2.58 to 3.13 Å, where Sb had 6 Se at 2.64 to 3.14 Å. At a charge of −1, it has 3 Se at 2.73 Å, where Sb had 6 Se at 2.64 to 3.14 Å (of which 3 Se are now 3.76 to 3.82 Å away), and lies 1.0 Å off the site. At a charge of 0 the defect has the localised hole. 37% of its orbital is on one Te, with 24% in all on three Se nearby. The Te's 3 bonds to Se, of 2.73 Å, shorten by 0.04 Å. The Te moves 0.30 Å relative to those neighbours.", "These energies put the crystal 27 meV per atom above its competing phases of other formulas, which is within the functional's error, so it is taken as level with them, which narrows the chemical potentials' range or fixes them.", "The following capture's numbers are only for information, and aren't settled, since the carrier is loosely trapped, and in GaN such a one's emission came out 0.8 eV too low. At a charge of 0 the defect can capture an electron from the conduction-band bottom, which frees 0.84 eV. The atoms then move, by 4.0 amu^½ Å in mass-weighted distance, and give 0.34 eV to phonons, so the emission peaks at 0.50 eV. Of that relaxation, 0.08 eV is the correction for the cell's size, mostly for the ions' polarisation beyond it. The motion and its forces are only those within the cell. By the forces that set off that motion, the phonons' mean energy is 17 meV, and so the Huang–Rhys factor is 20. That makes the band 0.18 eV wide at half its height in the cold, and 0.32 eV at 300 K. The two states' parabolas cross 0.19 eV up, which is the classical barrier to capture without light. Any error in HSE06's gap passes into these energies.", "With the Fermi level less than 0.17 eV below the conduction-band bottom its energy is below zero, so it would form until it had pushed the Fermi level back.", "The charge 0 is stable by only 0.03 eV, which is within this method's error, so it may not be stable at all. Only the nearest neighbours are listed, so longer bonds may be left out."]}, "run_times": {"this_property": ["Our DFT code, r²SCAN single point, 2 runs (10 atoms): 7 s (36 k-points) and 13 s (144 k-points) on 4 vCPUs (AMD EPYC).", "Our DFT code, r²SCAN single point with band energies (10 atoms, 96 k-points, bands at 139 k-points): 12 s on 16 vCPUs (AMD EPYC).", "Our DFT code, r²SCAN single point with band energies, 2 runs (10 atoms): 13 s (72 k-points, bands at 4 k-points) and 18 s (96 k-points, bands at 40 k-points) on 4 vCPUs (AMD EPYC).", "Our DFT code, HSE06 single point with band energies (10 atoms, 72 k-points, bands at 2 k-points): 2.9 min on 16 vCPUs (AMD EPYC).", "Our DFT code, r²SCAN DFPT Γ-point phonons, permittivity and Born charges with their ground state (10 atoms, 96 k-points, further k-points of its own for the field's response): 82 s on 16 vCPUs (AMD EPYC).", "pydefect, finite-size charge corrections, 15 runs: 2 to 3 s each on 4 vCPUs, summing to 35 s.", "Its runs, timed or not, include those on the perfect crystal, and any on an element, but not those behind its hull of competing phases."]}}